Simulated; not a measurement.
{"formula": "Sr3Al2Ge4", "space_group": "C2/m", "property": "Bader charges", "method": {"name": "r²SCAN, with Bader's analysis of the density", "program": "our DFT code", "known_error": "In our tests on over 100 crystals, our DFT code's and VASP's mean charges of an element differed by 0.01 e in the median, and by about 0.3 e at most, in perchlorates, where our DFT code's match a calculation with all the electrons."}, "notes": ["Sites are numbered by element in the order of the structure's list, and are given only where an element's atoms differ by 0.05 e or more.", "A Bader charge is not an oxidation state: in a salt it's usually smaller, and in an alloy it also counts how the atoms share the space.", "Our own script averages the atoms' charges, and gives any maximum of the density on a bond between two like atoms of a non-metal or metalloid to those atoms.", "Electrons between the atoms, as in an electride, count as an atom's unless the density has a maximum there.", "The remaining notes are on the crystal's structure and ground state.", "A crystal with this formula and space group has been made, but this one began from another, predicted structure, and needn't have the same arrangement of atoms."], "caution": "The crystal's structure or ground state is in some doubt; see the notes after the results.", "structure": {"cell": {"a": 12.047, "b": 4.321, "c": 8.817, "beta": 96.31}, "sites": [["Sr", "2a", 0, 0, 0], ["Sr", "4i", 0.3357, 0, 0.3298], ["Al", "4i", 0.3895, 0, 0.7252], ["Ge", "4i", 0.0644, 0, 0.3922], ["Ge", "4i", 0.2928, 0, 0.9584]], "relaxed_in": "r²SCAN", "starting_structure": "a calculated one from the Alexandria database"}, "values": {"mean_charges_e": {"Sr": 1.34, "Al": 1.07, "Ge": -1.54}, "charges_of_unlike_sites_e": {"Ge1": -1.83, "Ge2": -1.25}, "mean_basin_volumes_Å3": {"Sr": 20.4, "Al": 16.0, "Ge": 33.7}}, "ground_state": {"method": "r²SCAN", "program": "our DFT code", "energy_above_hull_meV_per_atom": 76, "magnetic_order": "none"}, "notes_on_the_results": {"notes": ["The remaining notes are on the crystal's structure and ground state.", "Another structure of this formula, one from the Materials Project in space group C2/m too but with its atoms arranged differently, lies 76 meV per atom below the crystal."]}, "run_times": {"this_property": ["Our DFT code, r²SCAN single point with Bader charges (9 atoms, 384 k-points): 11 s on 16 vCPUs (AMD EPYC)."]}}